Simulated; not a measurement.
{"formula": "TiFe3", "space_group": "Cmcm", "property": "plasma frequency and Fermi velocity", "method": {"name": "r²SCAN", "program": "The DFT code and BoltzTraP2 26.3.1", "known_error": "In our tests on 28 metals, its plasma frequencies missed the measured ones by 13% in the median and were mostly too high, most of all in the magnets Fe and FeSn, at 1.7 and 2.6 times the measured."}, "notes": ["BoltzTraP2 interpolated the bands from 869 irreducible k-points. The sums over the Fermi surface are at 300 K, without spin–orbit coupling. The plasma frequency is Drude's, unscreened. All electrons are taken to have one mean free path λ, which isn't calculated. Correlations that make electrons heavier are left out.", "These are the figures of the magnetic order that is given, and can change much with that order.", "The remaining notes are on the crystal's structure and ground state.", "r²SCAN puts the magnetic metals Cr, Fe and Co too low in energy beside many of their compounds, so one that has been made can seem unstable, most of all where that element is among its competing phases.", "r²SCAN can give a metal moments that are too large, or that the real one lacks, and can choose the wrong order."], "caution": "The crystal's structure or ground state is in some doubt; see the notes after the results.", "values": {"plasma_frequency_eV": 4.65, "rms_fermi_velocity_1e5_m_per_s": 4.1, "resistivity_times_mean_free_path_1e-16_ohm_m2": 10.4, "lowest_plasma_frequency_eV": 4.38, "highest_plasma_frequency_eV": 4.97, "resistivity_times_mean_free_path_along_best_axis_1e-16_ohm_m2": 9.2, "resistivity_times_mean_free_path_along_worst_axis_1e-16_ohm_m2": 11.4, "spin_polarisation_of_current_percent": -6}, "structure": {"cell": {"a": 5.72, "b": 8.315, "c": 4.204}, "sites": [["Ti", "4c", 0, 0.1316, 0.25], ["Fe", "4c", 0, 0.6261, 0.25], ["Fe", "8g", 0.2445, 0.3795, 0.25]], "relaxed_in": "r²SCAN", "starting_structure": "a calculated one from the Alexandria database"}, "ground_state": {"method": "r²SCAN", "program": "dft", "energy_above_hull_meV_per_atom": 52, "magnetic_order": "ferrimagnetic"}, "notes_on_the_results": {"notes": ["The plasma frequency is 4.97 eV along c, 4.59 along a and 4.38 along b, with a root mean square of 4.65.", "The resistivity times λ is 9.20 × 10⁻¹⁶ Ω m² along c, 10.8 along a and 11.4 along b, with a harmonic mean of 10.4.", "The mean plasma frequency is 3.19 eV for the majority spin and 3.39 eV for the minority spin, which add in squares. In these sums the two spins have 0.17 and 0.45 states per eV and atom, with root-mean-square velocities of 5.37 and 3.50 × 10⁵ m/s. With one relaxation time, the current's spin polarisation is 6%, in favour of the minority spin.", "The remaining notes are on the crystal's structure and ground state.", "Another structure of this formula, one from OQMD in space group Fm-3m, lies 5 meV per atom below the crystal."]}, "run_times": {"this_property": ["r²SCAN single point with band energies, 6 runs (8 atoms, 864 k-points, spin-polarised): from 14 s (bands at 135 k-points) to 26 s (bands at 320 k-points) on 16 vCPUs (AMD EPYC), summing to 2.0 min.", "BoltzTraP2, band interpolation and Boltzmann transport, 3 runs (8 atoms): from 10 s (18 bands, 135 irreducible k-points) to 17 s (19 bands, 869 irreducible k-points) on 4 vCPUs (Intel Xeon), summing to 39 s.", "Together these used 35 vCPU-minutes."]}}